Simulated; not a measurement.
{"formula": "BaAsO2Cl", "space_group": "Cmcm", "property": "band gap", "method": {"name": "HSE06, without phonons or spin–orbit coupling, but for the values that name the coupling", "program": "dft", "known_error": "In our tests on crystals other than halides to which it gave 4 to 6 eV, HSE06 missed 14 measured band gaps by 0.4 eV on average, nearly always too narrow, and 28 edges of absorption by as much, either way."}, "notes": ["Coordinates of k are in the reciprocal axes of the conventional cell."], "values": {"band_gap_eV": 4.2, "gap_type": "direct", "valence_top_at": "zone-boundary point k = (0.5, 0.5, 0)", "conduction_bottom_at": "zone-boundary point k = (0.5, 0.5, 0)", "least_direct_gap_eV": 4.2, "band_gap_with_spin_orbit_eV": 4.19}, "structure": {"cell": {"a": 5.749, "b": 13.293, "c": 5.241}, "sites": [["Ba", "4c", 0, 0.1303, 0.25], ["As", "4c", 0, 0.4434, 0.25], ["O", "8e", 0.2914, 0, 0], ["Cl", "4c", 0, 0.7453, 0.25]], "relaxed_in": "r²SCAN", "starting_structure": "a calculated one from the Open Quantum Materials Database"}, "ground_state": {"method": "r²SCAN", "program": "dft", "energy_above_hull_meV_per_atom": 79, "band_gap_eV": 3.42, "magnetic_order": "none"}, "notes_on_the_results": {"notes": ["The valence bands are as high at a point near k = (0.44, 0.02, 0), to within 0.01 eV.", "The conduction bands are as low at a point near k = (0.4, 0, 0), to within 0.01 eV.", "The gap with spin–orbit coupling is HSE06's, less the 0.01 eV that the coupling takes from the gap in r²SCAN on this structure."]}, "run_times": {"this_property": ["HSE06 single point with band energies (10 atoms, 36 k-points, bands at 4 k-points): 7 s on 16 vCPUs (Intel Xeon).", "r²SCAN+SOC single point with band energies (10 atoms, 48 k-points, with a search for the band edges over many further k-points): 12 s on 16 vCPUs (Intel Xeon).", "Together these used 5.1 vCPU-minutes.", "Of these, the runs added for a study of the band edges with spin–orbit coupling (methods run: r²SCAN+SOC) used 3.2 vCPU-minutes.", "A calculation may also rest on runs that weren't added for it."]}}